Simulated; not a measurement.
{"property": "how strain changes a hop's barrier", "host": "rutile GeO2", "formula": "GeO2", "defect": "an interstitial Al", "symbol": "Al_i", "method": "Plane-wave PAW DFT, in a supercell of 144 sites with one k-point away from Γ, Gaussian smearing of 0.01 eV and no symmetry, at 0 K and without vibrations, dispersion or spin–orbit coupling. The starts are the lowest form and the highest saddle of the lowest path for long-range travel that a search with elastic bands had found in r²SCAN, without strain and with an older build. r²SCAN relaxed the atoms to 0.005 eV/Å without strain, and to 0.01 at each strain of the series. The saddle, to twice those forces, came from a minimum-mode search that tested its curvature and order once but not its ends, and was mostly followed by relaxations across that mode and our own Newton steps along it. HSE06 and PBEsol each moved the atoms again, without strain. Each method has its own lattice and elastic constants, and its cutoff's middle is 570 eV in r²SCAN, 510 eV in HSE06 and 510 eV in PBEsol. Each relaxed cell was searched for lower electronic states. A strained one starts from the unstrained structure and magnetic order, so another form may come lower under strain. Dipoles come from the stress less the perfect supercell's, averaged over the defect's own symmetry. Charged formation energies have Kumagai and Oba's correction, with r²SCAN's static permittivity and its slope in the strain. Their dipoles take the band edge's own slope, in place of the program's estimated offset. A barrier is a plain difference of energies.", "known_error": "This kind missed its check against measurements. The main methods missed five measured migration volumes, all small, by 93% of their mean size on average. Only one was in a host with a gap, germanium, where r²SCAN has the right sign but over twice the size. No saddle's anisotropy was checked. A migration volume can depend on the supercell's size, mostly in oxides and Ge. In r²SCAN a larger supercell changed 13 of 77 migration volumes by over 10% and 0.5 Å³, with a median of 19% among those. Ten of them were among the 32 in oxides, and two among the five in Ge.", "definitions": "Strain and stress are positive in tension. The conventional cell's a lies along x and its b in the plane of x and y, and tensors are listed as xx, yy, zz, yz, xz and xy. The elastic dipole is minus the formation energy's slope in the strain, with the atoms' chemical potentials fixed. The relaxation volume is that energy's slope in the pressure, where 1 Å³ is 6.24 meV/GPa. It's the crystal's change of volume at a fixed number of sites. An atom's listed neighbours are only its nearest, and may leave out bonds that are over about a tenth longer. A charged defect's values depend on where its electrons go, and have the Fermi level tied to the valence band's top unless they name the conduction band. Where a strain splits either edge, dipoles and slopes take its mean. The barrier is the saddle's energy over the lowest form's, which needn't lie beside it, and leaves out the defect's formation. The migration dipole is the saddle's less the mean over the lowest form's orientations, and a positive migration volume means that pressure raises the barrier. Under biaxial strain the crystal is a film on the named plane with a free face, and under uniaxial stress a bar along the named direction with free sides, both by linear elasticity. Slopes are for the printed orientation under each equivalent plane or direction. The series takes at each sign the one that lowers the energy most, as if the defect could turn, and does so for the form and the saddle separately, so it gives the easiest copy of this hop, which needn't be enough for long-range travel. The barrier's slopes hold only while a strain splits the lowest form's orientations by less than kT.", "notes": ["This charge needn't be the stable one at a given Fermi level.", "Without strain, one such path runs only along one line, or any equivalent one, and the search found none as low that spreads further."], "host_crystal": {"space_group": "P4_2/mnm", "a_b_c_Å": {"r²SCAN": [4.412, 4.412, 2.87], "HSE06": [4.408, 4.408, 2.861], "PBEsol": [4.428, 4.428, 2.884]}, "volume_per_atom_Å3": {"r²SCAN": 9.31, "HSE06": 9.27, "PBEsol": 9.42}, "bulk_modulus_GPa": {"r²SCAN": 241, "HSE06": 244, "PBEsol": 220}, "elastic_constants_in_r²SCAN_GPa": {"C11": 324, "C12": 181, "C13": 177, "C33": 581, "C44": 157, "C66": 259}, "band_gap_eV": {"r²SCAN": 2.5, "HSE06": 3.85, "PBEsol": 1.58}, "gap_under_pressure_meV_per_GPa": {"r²SCAN": 51.4, "HSE06": 52.8, "PBEsol": 51.4}}, "lowest_form": {"charge": 3, "net_spin_μB": 0, "structure_in_r²SCAN": {"point_group_within_0.1_Å": "2/m", "in_words": "One Al lies between the sites, with 2 O at 1.75 Å and 4 O at 1.94 Å. The host's other largest moves are Ge by 0.34 Å and Ge by 0.34 Å.", "nearest_atoms_Å": ["Al 0.00 0.00 0.00", "O 0.92 1.49 0.00", "O -0.92 -1.49 0.00", "O -1.24 0.73 1.29", "O 1.24 -0.73 -1.29", "O -1.24 0.73 -1.29", "O 1.24 -0.73 1.29", "Ge -2.54 0.02 0.00", "Ge 2.54 -0.02 0.00"]}, "Bader_charges_and_volumes_in_r²SCAN": "Al +2.59 e and 2.9 Å³; the perfect host's Ge +2.61 e and 5.9 Å³; the perfect host's O -1.31 e and 11.0 Å³", "elastic_dipole_eV": {"r²SCAN": [20.3, 34.2, 9.0, 0.0, 0.0, 3.6], "HSE06": [21.1, 34.4, 8.7, 0.0, 0.0, 3.8], "PBEsol": [18.8, 31.9, 9.0, 0.0, 0.0, 3.2]}, "relaxation_volume_Å3": {"r²SCAN": 16.2, "HSE06": 16.4, "PBEsol": 16.7}, "relaxation_volume_with_the_Fermi_level_at_the_conduction_band_Å3": {"r²SCAN": 40.9, "HSE06": 41.8, "PBEsol": 41.4}}, "saddle": {"charge": 3, "net_spin_μB": 0, "structure_in_r²SCAN": {"point_group_within_0.1_Å": "-4", "in_words": "One Al lies between the sites, with 4 O at 1.75 Å. The host's other largest moves are Ge by 0.31 Å, Ge by 0.31 Å, Ge by 0.31 Å and Ge by 0.31 Å.", "nearest_atoms_Å": ["Al 0.00 0.00 0.00", "O 0.84 -1.38 -0.67", "O -1.38 -0.84 0.67", "O 1.38 0.84 0.67", "O -0.84 1.38 -0.67", "Ge 2.51 0.03 -0.77", "Ge 0.03 -2.51 0.77", "Ge -2.51 -0.03 -0.77", "Ge -0.03 2.51 0.77"]}, "Bader_charges_and_volumes_in_r²SCAN": "Al +2.58 e and 3.1 Å³", "elastic_dipole_eV": {"r²SCAN": [30.1, 30.1, 12.0, 0.0, 0.0, 0.0], "HSE06": [30.6, 30.6, 11.5, 0.0, 0.0, 0.0], "PBEsol": [27.8, 27.8, 11.5, 0.0, 0.0, 0.0]}, "relaxation_volume_Å3": {"r²SCAN": 18.1, "HSE06": 18.3, "PBEsol": 18.5}, "relaxation_volume_with_the_Fermi_level_at_the_conduction_band_Å3": {"r²SCAN": 42.8, "HSE06": 43.7, "PBEsol": 43.2}}, "hop": {"largest_moves_between_its_ends": "Al by (0.0, 0.0, 1.4) Å", "barrier_eV": {"r²SCAN": 0.54, "HSE06": 0.53, "PBEsol": 0.52}, "migration_dipole_eV": {"r²SCAN": [2.8, 2.8, 2.9, 0.0, 0.0, 0.0], "HSE06": [2.8, 2.8, 2.8, 0.0, 0.0, 0.0], "PBEsol": [2.5, 2.5, 2.5, 0.0, 0.0, 0.0]}, "migration_volume_Å3": {"r²SCAN": 1.9, "HSE06": 1.9, "PBEsol": 1.8}, "slopes_of_the_barrier": {"meV_per_%_of_biaxial_strain": {"(0 0 1)": {"r²SCAN": -38, "HSE06": -40, "PBEsol": -34}}, "meV_per_%_of_strain_under_uniaxial_stress": {"[1 0 0], [0 1 0]": {"r²SCAN": -10, "HSE06": -11, "PBEsol": -8}}}, "classical_rates_with_an_assumed_prefactor_of_1e13_per_s": {"at_400_°C": {"log10_of_hops_per_s": {"r²SCAN": 9.0, "HSE06": 9.0, "PBEsol": 9.1}, "factor_at_1_GPa_of_pressure": {"r²SCAN": 0.82, "HSE06": 0.82, "PBEsol": 0.82}, "range_of_the_methods_in_decades": 0.1}}}, "agreement_of_the_methods": "Each of the defect's volumes and slopes has 3 methods. Of the 7 that aren't close to zero, they agree on every sign, and their range is a median 3% of the largest size.", "series_in_r²SCAN": {"hydrostatic_pressure": {"volume_change_%": [-1.5, 0.0, 1.5], "pressure_GPa": [3.79, 0.0, -3.44], "lowest_form": {"mean_distance_from_Al_to_its_6_nearest_O_Å": [1.866, 1.874, 1.882]}, "saddle": {"mean_distance_from_Al_to_its_4_nearest_O_Å": [1.74, 1.745, 1.751]}, "barrier_eV": [0.579, 0.536, 0.496]}, "biaxial_strain_on_(0 0 1)": {"strain_%": [-2.0, -1.0, 0.0, 1.0, 2.0], "stress_GPa": [-8.91, -4.21, 0.0, 3.72, 6.98], "volume_change_per_unit_strain": 1.39, "lowest_form": {"mean_distance_from_Al_to_its_6_nearest_O_Å": [1.859, 1.866, 1.874, 1.883, 1.892]}, "saddle": {"mean_distance_from_Al_to_its_4_nearest_O_Å": [1.728, 1.736, 1.745, 1.755, 1.764]}, "barrier_eV": [0.604, 0.572, 0.536, 0.501, 0.476]}, "uniaxial_stress_along_[1 0 0]_unless_another_is_named": {"strain_%": [-1.0, 0.0, 1.0], "stress_GPa": [-2.09, 0.0, 2.06], "volume_change_per_unit_strain": 0.37, "lowest_form": {"direction": ["[1 0 0]", null, "[0 1 0]"], "mean_distance_from_Al_to_its_6_nearest_O_Å": [1.87, 1.874, 1.874]}, "saddle": {"mean_distance_from_Al_to_its_4_nearest_O_Å": [1.743, 1.745, 1.748]}, "barrier_eV": [0.653, 0.536, 0.633]}}, "run_times": ["r²SCAN relaxation and search for lower states of the perfect supercell, in the DFT code (144 atoms): 155 s on 8 vCPUs (Intel Xeon).", "r²SCAN relaxation and search for lower states, in the DFT code (145 atoms): 574 s on 8 vCPUs (Intel Xeon).", "r²SCAN relaxations and searches for lower states under strain of the perfect supercell, in the DFT code, 4 runs (144 atoms): 183 to 333 s each on 8 vCPUs (AMD EPYC).", "r²SCAN relaxations and searches for lower states under strain, in the DFT code (145 atoms): 1,868 s on 8 vCPUs (Intel Xeon).", "r²SCAN saddle search and search for lower states, in the DFT code (145 atoms): 1,798 s on 8 vCPUs (Intel Xeon).", "r²SCAN saddle searches and searches for lower states under strain, in the DFT code (145 atoms): 6,416 s on 8 vCPUs (Intel Xeon).", "HSE06 relaxation and search for lower states of the perfect supercell, in the DFT code (144 atoms): 21 s on one H200.", "HSE06 relaxation and search for lower states, in the DFT code (145 atoms): 24 s on one H100.", "HSE06 saddle search and search for lower states, in the DFT code (145 atoms): 30 s on one H100.", "PBEsol relaxation and search for lower states of the perfect supercell, in the DFT code (144 atoms): 51 s on 8 vCPUs (AMD EPYC).", "PBEsol relaxation and search for lower states, in the DFT code (145 atoms): 451 s on 8 vCPUs (Intel Xeon).", "PBEsol saddle search and search for lower states, in the DFT code (145 atoms): 62 s on 8 vCPUs (AMD EPYC)."]}